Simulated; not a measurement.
{"formula": "Li4TeS", "space_group": "P4/mmm", "property": "Bader charges", "method": {"name": "r²SCAN, with Bader's analysis of the density", "program": "our DFT code", "known_error": "In our tests on over 100 crystals, our DFT code's and VASP's mean charges of an element differed by 0.01 e in the median, and by about 0.3 e at most, in perchlorates, where our DFT code's match a calculation with all the electrons."}, "notes": ["A Bader charge is not an oxidation state: in a salt it's usually smaller, and in an alloy it also counts how the atoms share the space.", "Our own script averages the atoms' charges, and gives any maximum of the density on a bond between two like atoms of a non-metal or metalloid to those atoms.", "The values leave out spin–orbit coupling.", "The remaining notes are on the crystal's structure and ground state.", "The gap in r²SCAN is typically 20 to 30% too narrow, by our tests.", "With spin–orbit coupling a gap in r²SCAN is usually too narrow, so it needn't be nearer the real one than the gap without."], "values": {"mean_charges_e": {"Li": 0.88, "Te": -1.73, "S": -1.78}, "mean_basin_volumes_Å3": {"Li": 3.8, "Te": 55.5, "S": 43.4}}, "structure": {"cell": {"a": 4.295, "c": 6.191}, "sites": [["Li", "4i", 0, 0.5, 0.2735], ["Te", "1a", 0, 0, 0], ["S", "1d", 0.5, 0.5, 0.5]], "relaxed_in": "r²SCAN", "starting_structure": "a calculated one from the Alexandria database"}, "ground_state": {"method": "r²SCAN", "program": "our DFT code", "energy_above_hull_meV_per_atom": 45, "magnetic_order": "none"}, "run_times": {"this_property": ["Our DFT code, r²SCAN single point with Bader charges (6 atoms, 360 k-points): 6 s on 4 vCPUs (Intel Xeon)."]}}